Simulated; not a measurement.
{"material": "amorphous Si₆₆Ba₃₄ oxide", "family": "silicate glasses and oxynitrides", "design": {"base": "Si", "second": "Ba", "second_percent": 34, "third": null, "third_percent": 0, "fourth": null, "fourth_percent": 0, "nitrogen": 0}, "nominal_atomic_percent": {"Ba": 12.78, "O": 62.41, "Si": 24.81}, "method": "One cell of this glass, which learned potentials quenched from the melt and DFT then relaxed. One cell's values scatter about the glass's. Springs kept the hot anions from pairing. So fast a quench leaves more disorder than a real glass has, and the composition may really crystallise or unmix. VASP then calculated the cells in r²SCAN+rVV10 at one k-point, without spin. A cell counts as relaxed if no force is over 0.15 eV/Å. A learned potential proposes how the ions follow a strain or a field, and directions in which it slides are pinned. That can leave one cell's modulus a fifth too high. The moduli are Voigt's averages, an upper bound. Neighbours are counted within 1.32 times the cation's usual distance to its three nearest anions, and their means are over the cations. The mean bond length averages each kind of bond's median. The formation energy is from the elements' crystals and molecules, whose runs had their own cutoff and k-meshes, with no correction. The electrons' responses are plain r²SCAN's. The spectrum is of independent electrons on a finer mesh, with the empty bands raised by HSE06's shift. Tauc's line is fitted where α is 30,000 to 200,000 per cm, and no gap is given where it ends well below the cells' lowest transitions. The index is at 633 nm, from ε∞ in a finite field, with that spectrum's dispersion.", "check_against_measurements": {"summary": "Against measurements on dense films and bulk glasses of oxides and oxynitrides, this method's mean error, and its root-mean-square error in a change, were: density 1% low and 5% (45 cases); Young's modulus 18% low and 21% (29 cases); index 1% high and 3% (34 cases); dielectric constant κ 3% low and 37% (76 cases); Tauc gap 13% low and 23% (31 cases, and 1 with no value). Over amorphous materials of all sorts, they were 1% high and 2% for 50 bond lengths, and 1% high and 13% for 53 coordination numbers. No formation energy or thermal conductivity was compared.", "properties": {"density": {"bar": "met", "least_change_taken_as_resolved": "12%"}, "Young's modulus": {"bar": "missed, with an error in a change of 21% (23% among films), against a bar of 11% and 64% for predicting no change", "least_change_taken_as_resolved": "26%"}, "refractive index": {"bar": "missed, with an error in a change of 4.1% among films, against a bar of 3.5% and 19% for predicting no change", "least_change_taken_as_resolved": "7%"}, "dielectric constant κ": {"bar": "missed, with an error in a change of 37% (45% among films), against a bar of 15% and 90% for predicting no change", "least_change_taken_as_resolved": "57%"}, "Tauc gap": {"bar": "missed, with an error in a change of 23%, against a bar of 9% and 39% for predicting no change", "least_change_taken_as_resolved": "26%"}, "mean bond length": {"bar": "missed, with an error in a change of 2.7% among films, against a bar of 2% and 22% for predicting no change", "least_change_taken_as_resolved": "4%"}, "mean coordination number": {"bar": "missed, with an error in a change of 13% (15% among films), against a bar of 10% and 69% for predicting no change", "least_change_taken_as_resolved": "17%"}}}, "atoms_in_the_cell": {"Ba": 13, "O": 63, "Si": 25}, "density_g_per_cm3": 3.78, "youngs_modulus_gpa": 54.546, "mean_coordination": 5.342, "mean_bond_length_angstrom": 2.223, "formation_energy_ev_per_atom": -3.136, "static_dielectric_constant": 8.575, "refractive_index": 1.641, "tauc_gap_ev": 6.042, "bulk_modulus_gpa": 45.595, "shear_modulus_gpa": 20.969, "electronic_dielectric_constant": 2.649, "hse06_gap_between_levels_at_gamma_ev": 5.421, "failures": [], "structure_from_the_learned_potential": {"cubic_cell_side_angstrom": 11.527, "positions_angstrom": {"Ba": [[8.732, 7.307, 8.741], [9.357, 8.696, 1.279], [2.701, 2.312, 2.211], [0.912, 10.388, 10.954], [7.196, 2.481, 4.943], [2.959, 7.637, 2.513], [6.734, 5.236, 1.526], [10.117, 1.534, 0.774], [6.479, 4.166, 8.782], [10.986, 7.707, 4.359], [2.795, 2.753, 6.456], [10.956, 1.55, 4.433], [10.442, 10.525, 7.021]], "O": [[8.883, 3.156, 3.031], [2.257, 5.48, 6.59], [3.001, 0.769, 9.975], [6.045, 0.039, 6.656], [1.186, 6.712, 9.522], [5.958, 10.206, 1.474], [5.725, 4.552, 6.375], [9.62, 10.71, 10.902], [5.488, 0.9, 8.999], [0.164, 7.064, 7.146], [2.114, 7.664, 5.04], [1.94, 8.844, 8.113], [2.044, 5.402, 0.067], [6.413, 9.058, 6.143], [0.181, 9.228, 2.173], [2.736, 0.933, 4.733], [1.2, 6.045, 2.99], [4.382, 0.245, 2.874], [4.32, 10.253, 5.035], [9.88, 4.31, 0.898], [9.413, 5.916, 2.926], [11.51, 0.268, 9.052], [8.668, 6.483, 11.42], [0.019, 10.435, 4.554], [7.392, 2.052, 7.566], [9.02, 11.019, 2.512], [1.22, 1.937, 11.516], [11.02, 8.753, 9.051], [8.862, 0.014, 5.183], [0.037, 5.232, 5.214], [7.259, 9.66, 10.792], [0.527, 0.381, 2.313], [10.414, 5.029, 9.988], [3.96, 8.045, 9.52], [4.347, 9.881, 7.635], [6.921, 3.273, 11.46], [6.356, 6.846, 9.292], [0.025, 4.497, 7.703], [4.716, 10.435, 10.674], [8.86, 4.759, 7.967], [4.991, 1.363, 11.498], [1.468, 2.491, 8.85], [5.42, 8.002, 0.078], [10.333, 2.619, 8.939], [8.891, 8.11, 6.304], [7.563, 0.775, 11.09], [4.26, 6.138, 4.794], [6.714, 11.23, 3.83], [11.3, 3.855, 3.003], [7.852, 11.167, 8.732], [3.287, 3.378, 10.47], [1.944, 8.082, 0.14], [6.849, 6.775, 5.054], [6.158, 4.56, 3.816], [0.165, 1.616, 6.789], [3.939, 7.39, 7.019], [8.11, 9.051, 4.053], [6.557, 1.366, 1.895], [11.246, 6.635, 0.256], [4.114, 4.349, 1.329], [2.358, 10.23, 3.254], [1.973, 3.67, 4.26], [4.536, 5.675, 10.647]], "Si": [[3.54, 8.541, 8.058], [5.806, 9.579, 11.514], [1.246, 6.757, 11.168], [8.314, 10.734, 3.913], [10.004, 5.612, 11.438], [5.923, 11.502, 2.47], [8.169, 10.978, 10.35], [3.108, 6.716, 5.796], [3.382, 11.179, 4.086], [5.777, 5.483, 5.063], [6.775, 0.678, 7.979], [4.556, 0.46, 10.23], [0.674, 10.473, 3.076], [7.58, 8.187, 5.4], [0.624, 5.563, 6.686], [5.102, 7.129, 10.187], [9.79, 4.411, 2.58], [0.885, 4.755, 3.826], [0.678, 7.86, 8.508], [6.531, 1.81, 0.313], [2.166, 2.198, 10.281], [3.492, 4.695, 11.448], [5.285, 10.169, 6.33], [0.069, 1.7, 8.383], [10.2, 4.209, 8.602]]}}, "structure_relaxed_by_dft": {"cubic_cell_side_angstrom": 11.536, "positions_angstrom": {"Ba": [[8.741, 7.332, 8.756], [9.362, 8.705, 1.275], [2.692, 2.312, 2.224], [0.883, 10.401, 10.958], [7.179, 2.482, 4.937], [2.943, 7.652, 2.528], [6.737, 5.253, 1.523], [10.145, 1.539, 0.79], [6.487, 4.178, 8.788], [10.971, 7.715, 4.365], [2.791, 2.761, 6.463], [10.919, 1.55, 4.43], [10.501, 10.492, 7.005]], "O": [[8.883, 3.158, 3.043], [2.257, 5.49, 6.599], [3.01, 0.774, 9.98], [6.055, 0.034, 6.66], [1.188, 6.71, 9.54], [6.018, 10.205, 1.473], [5.698, 4.563, 6.379], [9.639, 10.732, 10.922], [5.509, 0.899, 9.011], [0.164, 7.082, 7.163], [2.088, 7.668, 5.048], [1.937, 8.856, 8.135], [2.051, 5.406, 0.077], [6.418, 9.055, 6.151], [0.179, 9.236, 2.181], [2.78, 0.948, 4.723], [1.178, 6.055, 2.977], [4.391, 0.205, 2.848], [4.327, 10.252, 5.04], [9.887, 4.318, 0.911], [9.415, 5.925, 2.939], [11.522, 0.261, 9.029], [8.678, 6.489, 11.425], [0.022, 10.446, 4.563], [7.388, 2.07, 7.552], [9.042, 11.028, 2.532], [1.215, 1.939, 11.52], [11.031, 8.756, 9.091], [8.875, 11.526, 5.209], [0.038, 5.251, 5.218], [7.285, 9.665, 10.775], [0.53, 0.388, 2.329], [10.428, 5.005, 10.01], [3.963, 8.047, 9.533], [4.352, 9.893, 7.647], [6.94, 3.284, 11.476], [6.362, 6.855, 9.293], [0.021, 4.513, 7.711], [4.74, 10.451, 10.693], [8.867, 4.784, 7.98], [4.999, 1.378, 11.509], [1.458, 2.493, 8.855], [5.444, 8.008, 0.079], [10.334, 2.617, 8.919], [8.9, 8.093, 6.301], [7.561, 0.771, 11.1], [4.252, 6.159, 4.786], [6.726, 11.232, 3.843], [11.299, 3.858, 3.018], [7.878, 11.196, 8.733], [3.285, 3.389, 10.468], [1.938, 8.093, 0.15], [6.839, 6.777, 5.036], [6.14, 4.556, 3.811], [0.176, 1.632, 6.77], [3.927, 7.406, 7.02], [8.113, 9.048, 4.054], [6.573, 1.362, 1.901], [11.255, 6.633, 0.258], [4.122, 4.333, 1.331], [2.354, 10.233, 3.268], [1.979, 3.697, 4.266], [4.542, 5.684, 10.668]], "Si": [[3.54, 8.553, 8.072], [5.838, 9.587, 11.519], [1.248, 6.758, 11.188], [8.323, 10.732, 3.929], [10.014, 5.61, 11.448], [5.945, 11.502, 2.473], [8.189, 10.998, 10.352], [3.101, 6.725, 5.797], [3.399, 11.181, 4.082], [5.764, 5.488, 5.059], [6.788, 0.685, 7.977], [4.567, 0.468, 10.241], [0.676, 10.484, 3.082], [7.581, 8.182, 5.401], [0.622, 5.579, 6.694], [5.111, 7.134, 10.199], [9.788, 4.415, 2.59], [0.878, 4.768, 3.828], [0.679, 7.865, 8.533], [6.543, 1.818, 0.32], [2.167, 2.201, 10.283], [3.498, 4.695, 11.46], [5.293, 10.172, 6.337], [0.065, 1.701, 8.369], [10.206, 4.214, 8.608]]}}, "run_times": ["melt and quench on the learned potential PET-MAD-S 1.6, 6 runs (99 to 101 atoms): 3,402 to 7,316 s each on 4 vCPUs (AMD EPYC, Intel Xeon).", "r²SCAN+rVV10 relaxation in VASP, 6 runs (99 to 101 atoms): 375 to 1,752 s each on 16 vCPUs (AMD EPYC, Intel Xeon).", "r²SCAN response to a field in VASP, 4 runs (101 atoms): 921 to 1,876 s each on 16 vCPUs (AMD EPYC, Intel Xeon).", "r²SCAN+rVV10 force constants in VASP, 4 runs (101 atoms): 423 to 724 s each on 16 vCPUs (AMD EPYC, Intel Xeon).", "r²SCAN+rVV10 elastic constants in VASP, 6 runs (99 to 101 atoms): 765 to 1,608 s each on 16 vCPUs (AMD EPYC, Intel Xeon).", "HSE06 levels in VASP, 4 runs (101 atoms): 267 to 347 s each on 16 vCPUs (AMD EPYC, Intel Xeon).", "r²SCAN optical spectrum in VASP, 4 runs (101 atoms): 506 to 1,217 s each on 16 vCPUs (AMD EPYC, Intel Xeon)."]}